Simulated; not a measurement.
{"formula": "In2AlN3", "space_group": "Cmc2_1", "property": "band gap", "method": {"name": "HSE06, without phonons or spin–orbit coupling, but for the values that name the coupling", "program": "dft", "known_error": "In our tests on 150 semiconductors to which it gave 1 to 4 eV, HSE06 missed the measured gap by 0.3 eV on average, and was up to about 1 eV too narrow in ionic ones."}, "structure": {"cell": {"a": 10.206, "b": 5.874, "c": 5.442}, "sites": [["In", "8b", 0.1619, 0.1736, 0], ["Al", "4a", 0, 0.341, 0.4976], ["N", "4a", 0, 0.3681, 0.1488], ["N", "8b", 0.1512, 0.1817, 0.601]], "relaxed_in": "r²SCAN", "starting_structure": "a calculated one from the Alexandria database"}, "values": {"band_gap_eV": 2.06, "gap_type": "direct", "valence_top_at": "Γ", "conduction_bottom_at": "Γ", "least_direct_gap_eV": 2.06, "band_gap_with_spin_orbit_eV": 2.06}, "ground_state": {"method": "r²SCAN", "program": "dft", "energy_above_hull_meV_per_atom": 12, "band_gap_eV": 1.36, "magnetic_order": "none"}, "notes_on_the_results": {"notes": ["Spin–orbit coupling doesn't change the gap in r²SCAN on this structure, and so is taken not to change HSE06's."]}, "run_times": {"this_property": ["HSE06 single point with band energies (12 atoms, 90 k-points, bands at 1 k-point): 35 s on 16 vCPUs (AMD EPYC).", "r²SCAN+SOC single point with band energies (12 atoms, 72 k-points, with a search for the band edges): 51 s on 16 vCPUs (AMD EPYC).", "Together these used 23 vCPU-minutes.", "Of these, the runs added for a study of the band edges with spin–orbit coupling used 14 vCPU-minutes."]}}